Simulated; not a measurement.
{"formula": "Mg4Ir2AlSi", "space_group": "P-6m2", "property": "Mössbauer parameters", "of": {"nucleus": "193Ir"}, "method": {"name": "r²SCAN", "program": "dft", "known_error": "These runs use's own PAW data, which differ from the ground state's."}, "notes": ["Spin–orbit coupling is left out, which can move the gradients at and beside Ir. In our tests it moved some heavy elements' by next to nothing, and Bi's in Bi₂Se₃ by over half."], "values": {"sites": {"Ir1": {"isomer_shift_mm_per_s": 1.02, "quadrupole_splitting_mm_per_s": -4.49, "Vzz_1e21_V_per_m2": -29.1, "asymmetry": 0, "Vzz_axis": "along c"}, "Ir2": {"isomer_shift_mm_per_s": 0.64, "quadrupole_splitting_mm_per_s": null}}, "mean_isomer_shift_mm_per_s": 0.83}, "structure": {"cell": {"a": 4.216, "c": 8.861}, "sites": [["Mg", "2g", 0, 0, 0.3323], ["Mg", "2h", "1/3", "2/3", 0.1689], ["Ir", "1a", 0, 0, 0], ["Ir", "1d", "1/3", "2/3", 0.5], ["Al", "1e", "2/3", "1/3", 0], ["Si", "1f", "2/3", "1/3", 0.5]], "relaxed_in": "r²SCAN", "starting_structure": "a calculated one from the Open Quantum Materials Database"}, "ground_state": {"method": "r²SCAN", "program": "dft", "energy_above_hull_meV_per_atom": 13, "magnetic_order": "none"}, "notes_on_the_results": {"notes": ["The parameters are for atoms at rest. Velocities are for the γ ray of 73 keV. The splitting has the sign of eQVzz, for the ground level's tabulated quadrupole moment Q of +751 mb (Stone, IAEA, INDC(NDS)-0833, 2021). A site's number counts its element's sites in the structure's order.", "At Ir2 the quadrupole splitting comes out as 0.92 mm/s in size. That isn't given as a value, since a coarser mesh of k-points changes it by 0.27 mm/s.", "By Löwdin's projections in the DFT code, Ir1's d orbitals hold 8.56 electrons, and dxy + dx²−y² − (dxz + dyz)/2 − dz² is −0.14, with z along the axis of Vzz. These counts move charge from anions to cations, so they compare only between sites with like neighbours, and to about 0.03 electron. A positive imbalance makes Vzz more positive, but uneven p orbitals, which aren't counted, often outweigh it.", "The isomer shift is against Ir metal, from the density at the nucleus by a straight line that is fitted to the measured shifts of 7 sites. So few sites make the known error itself unsure, and five of them are complex ions, which we calculated in salts of our own choice."]}, "run_times": {"this_property": ["r²SCAN single point with electric field gradients (8 atoms, 3,610 k-points): 75 s on 4 vCPUs (Intel Xeon).", "r²SCAN single point with electric field gradients on a coarser k-mesh as a check (8 atoms, 1,575 k-points): 18 s on 4 vCPUs (Intel Xeon).", "r²SCAN single point (8 atoms, 864 k-points): 19 s on 4 vCPUs (AMD EPYC).", "Together these used 7.5 vCPU-minutes."]}}